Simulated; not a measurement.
{"formula": "Rb2AgBrF8", "space_group": "Immm", "property": "effective masses", "method": {"name": "r²SCAN without spin–orbit coupling or phonons, as the bare bands' conductivity masses, averaged over each edge's carriers at 300 K", "program": "The DFT code and BoltzTraP2 26.3.1"}, "notes": ["A carrier's mass is the harmonic mean over directions.", "The distance to the next band is the least at one k-point, among the states within 0.1 eV of the edge.", "A density-of-states mass gives the effective density of states at 300 K, and can lie under the conductivity mass where a band isn't parabolic.", "Values are capped at 50 mₑ. A heavier mass is only rough, and the interpolation's noise can make it far too light.", "Coordinates of k are in the reciprocal axes of the conventional cell.", "The remaining notes are on the crystal's structure and ground state.", "r²SCAN puts Cu's and Ag's filled d levels too high, so such a compound's gap is typically 1 to 2 eV too narrow, and can close."], "caution": "Some of these results are doubtful; see the notes after them.", "structure": {"cell": {"a": 5.088, "b": 6.447, "c": 12.172}, "sites": [["Rb", "4i", 0, 0, 0.2186], ["Ag", "2b", 0, 0.5, 0.5], ["Br", "2d", 0.5, 0, 0.5], ["F", "4g", 0, 0.2024, 0], ["F", "4j", 0.5, 0, 0.3423], ["F", "8l", 0, 0.2961, 0.3846]], "relaxed_in": "r²SCAN", "starting_structure": "a calculated one, made by putting other elements into a structure from the Materials Project or the Crystallography Open Database and relaxing it with the learned potential PET-OMat"}, "values": {"electron_mass_mₑ": "over 50", "electron_masses_by_direction_mₑ": {"along b": "over 50", "along c": "over 50", "along a": "over 50"}, "electron_density_of_states_mass_mₑ": 41, "effective_density_of_conduction_states_at_300_K_per_cm3": 6.5e+21, "conduction_bottom_at": "zone-boundary point k = (0, 0.5, 0.5)", "distance_to_the_next_conduction_band_eV": 2.43, "hole_mass_mₑ": 19, "hole_masses_by_direction_mₑ": {"along b": 11, "along a": 16, "along c": "over 50"}, "hole_density_of_states_mass_mₑ": 20, "effective_density_of_valence_states_at_300_K_per_cm3": 2.2e+21, "valence_top_at": "zone-boundary point k = (0.5, 0, 0.5)", "distance_to_the_next_valence_band_eV": 0.95}, "ground_state": {"method": "r²SCAN", "program": "dft", "energy_above_hull_meV_per_atom": 2, "magnetic_order": "none"}, "notes_on_the_results": {"notes": ["Electrons, whose edge lies at the zone-boundary point k = (0, 0.5, 0.5): 140 mₑ along b, 1400 along c and 1800 along a, with a harmonic mean of 350. Their density-of-states mass, with all bands and valleys, is 40.7 mₑ. At the edge's own wavevector, the next band lies 2.48 eV higher. Among the states within 0.1 eV of the edge, that vertical distance falls to about 2.43 eV.", "The valence band comes within 0.02 eV of its top at the zone-boundary point k = (0, 0.5, 0.5) too.", "Holes, whose edge lies at the zone-boundary point k = (0.5, 0, 0.5): 10.8 mₑ along b, 15.5 along a and 1300 along c, with a harmonic mean of 19.0. Their band comes within 0.02 eV of that edge at the zone-boundary point k = (0, 0.5, 0.5), where the gap counts as direct. Their density-of-states mass, with all bands and valleys, is 19.7 mₑ. At the edge's own wavevector, the next band lies 1.18 eV lower. Among the states within 0.1 eV of the edge, that vertical distance falls to about 0.95 eV.", "The gap of these bands, 1.47 eV, is well under HSE06's with spin–orbit coupling, 2.87, so their edges may be other states than the real ones, or have other shapes."], "on_the_method": {"known_error": "We have no test on bands as narrow as its electrons' and holes', whose masses depend strongly on the functional, and whose real carriers often hop as small polarons."}}, "run_times": {"this_property": ["r²SCAN single point with band energies, 2 runs (12 atoms, 48 k-points): 12 s (bands at 54 k-points) and 14 s (bands at 2 k-points) on 4 vCPUs (Intel Xeon).", "r²SCAN single point with band energies, 3 runs (12 atoms, 48 k-points): from 4 s (bands at 96 k-points) to 14 s (bands at 320 k-points) on 16 vCPUs (AMD EPYC), summing to 27 s.", "BoltzTraP2, band interpolation and Boltzmann transport (12 atoms, 2 bands, 118 irreducible k-points): 3 s on 4 vCPUs (Intel Xeon).", "Together these used 9.1 vCPU-minutes."]}}